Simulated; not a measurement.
{"formula": "Ca3SeF3", "space_group": "R-3", "property": "effective masses", "method": {"name": "r²SCAN without spin–orbit coupling or phonons, as the bare bands' conductivity masses, averaged over each edge's carriers at 300 K", "program": "The DFT code and BoltzTraP2 26.3.1", "known_error": "We have no test on bands as narrow as its holes', whose masses depend strongly on the functional, and whose real carriers often hop as small polarons, while in our tests the electrons' masses of 12 semiconductors were 8% off HSE06's."}, "notes": ["A carrier's mass is the harmonic mean over directions.", "The distance to the next band is the least at one k-point, among the states within 0.1 eV of the edge.", "Coordinates of k are in the reciprocal axes of the conventional cell.", "The remaining notes are on the crystal's structure and ground state.", "The gap in r²SCAN is typically 20 to 30% too narrow, by our tests."], "structure": {"cell": {"a": 6.837, "c": 19.865}, "sites": [["Ca", "18f", 0.0004, 0.3245, 0.0883], ["Se", "6c", 0, 0, 0.3333], ["F", "18f", -0.0004, 0.6669, 0.1278]], "relaxed_in": "r²SCAN", "starting_structure": "a calculated one from the Alexandria database"}, "values": {"electron_mass_mₑ": 2.0, "electron_masses_by_direction_mₑ": {"in the ab plane": 1.5, "along c": 4.5}, "electron_density_of_states_mass_mₑ": 2.3, "effective_density_of_conduction_states_at_300_K_per_cm3": 8.8e+19, "conduction_bottom_at": "zone-boundary point k = (0, 0, 1.5)", "distance_to_the_next_conduction_band_eV": 0.5, "hole_mass_mₑ": 5.0, "hole_masses_by_direction_mₑ": {"in the ab plane": 3.9, "along c": 12}, "hole_density_of_states_mass_mₑ": 12, "effective_density_of_valence_states_at_300_K_per_cm3": 1.1e+21, "valence_top_at": "zone-boundary point k = (0, 0.5, 1)", "distance_to_the_next_valence_band_eV": 2.76}, "ground_state": {"method": "r²SCAN", "program": "dft", "energy_above_hull_meV_per_atom": 92, "magnetic_order": "none"}, "run_times": {"this_property": ["r²SCAN single point with band energies, 3 runs (14 atoms, 50 k-points): from 8 s (bands at 1 k-point) to 16 s (bands at 40 k-points) on 4 vCPUs (AMD EPYC), summing to 33 s.", "r²SCAN single point with band energies, 4 runs (14 atoms, 50 k-points): from 12 s to 18 s (both of those: bands at 320 k-points) on 16 vCPUs (AMD EPYC), summing to 63 s.", "BoltzTraP2, band interpolation and Boltzmann transport (14 atoms, 3 bands, 529 irreducible k-points): 33 s on 4 vCPUs (AMD EPYC).", "Together these used 21 vCPU-minutes."]}}